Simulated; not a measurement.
{"formula": "CdSiP2", "space_group": "I-42d", "property": "the optical frequencies, with the atoms that move in each", "method": {"name": "lattice dynamics at Γ, starting from the crystal as relaxed in r²SCAN+D4", "program": "our DFT code", "run_in": "r²SCAN+D4", "as_run": ["Our DFT code calculated the vibrations at Γ from displacements in r²SCAN+D4, for the relaxed crystal."], "in_general": "The harmonic frequencies at the zone centre of the primitive cell are calculated in the ground state's own method and magnetic order, for a metal or an insulator. They leave out the longitudinal shift, anharmonicity and the rest of the zone, so they can't show that a crystal is stable. Against 15 or more crystals' measurements, r²SCAN's and HSE06's highest frequency was typically 2 or 3% off, more if soft. Our DFT code gives the force constants, or VASP the forces on displaced atoms, from which our own scripts take them. The scripts impose the crystal's symmetry and the acoustic sum rule, and find the modes."}, "notes": ["Our DFT code calculated the vibrations at Γ from displacements in r²SCAN+D4, for the relaxed crystal."], "values": {"lowest_optical_vibration_at_Γ_in_cm⁻¹": 69, "highest_vibration_at_Γ_without_the_longitudinal_shift_in_cm⁻¹": 485}, "structure": {"cell": {"a": 5.675, "c": 10.44}, "sites": [["Cd", "4a", 0, 0, 0], ["Si", "4b", 0, 0, 0.5], ["P", "8d", 0.2958, 0.25, 0.125]], "relaxed_in": "r²SCAN+D4", "starting_structure": "a calculated one from the Open Quantum Materials Database"}, "notes_on_the_results": {"notes": ["Optical vibrations at Γ in cm⁻¹, each with the element that has the largest share of its kinetic energy: 69 (×2, 83% Cd), 88 (93% Cd), 111 (37% Cd), 155 (×2, 35% Cd), 252 (×2, 49% P), 284 (×2, 86% P), 299 (100% P), 299 (85% P), 317 (61% P), 327 (100% P), 387 (100% P), 449 (66% Si), 453 (×2, 62% Si), 484 (×2, 53% Si), 485 (55% P). In a polar crystal these are the transverse frequencies.", "Each element's frequency in cm⁻¹, if one of its atoms moved in every primitive cell, all in step, with the other atoms held, as a root mean square over sites and directions: Cd 122, Si 376 and P 327. The root mean square of all the frequencies at Γ, with the three acoustic ones as zero, is 304 cm⁻¹."]}, "run_times": {"this_calculation": ["Our DFT code, r²SCAN+D4 finite-difference Γ-point phonons with their ground state (8 atoms, 5×5×5 k-mesh): 22 s on 16 vCPUs (AMD EPYC)."]}}